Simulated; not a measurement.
{"material": "amorphous SiO₂/largely crystalline HfO₂ with an oxide layer of 75% Lu and 25% Be", "family": "dipole layers between amorphous silica and largely crystalline hafnia", "design": {"dopant": "Lu", "codopant": "Be", "share": 25}, "added_cations_1e14_per_cm2": {"Be": 1.81, "Lu": 5.44}, "method": "Learned potentials made this structure. NEP89 quenched the two films, and PET-MAD relaxed them, and then, with every mass set to 25 u, melted the middle of the stack at 5000 K, held it at 3200 K for 4.5 ps, cooled it to 1400 K in 9 ps and then to 100 K, and relaxed it. r²SCAN at 500 eV (PAW, Γ point, dipole correction) then relaxed it for up to 12 steps, towards 0.12 eV/Å. Atoms tagged 0 stayed where the potentials put them, and those tagged 2 moved as one body. The undoped stacks' and crystalline oxides' values were calculated beforehand in the DFT code, with the same PAW files. A threshold shift is the vacuum step of a blank, which is the same stack with a layer of HfO₂, less this stack's.", "check_against_measurements": "This method missed its check: for six elements, differences between mean shifts were 0.32 V off, where 0.25 was allowed and predicting no change gives 0.44. That supports a large change's direction, and not its size. The other quantities are unchecked. No measured shift was compared for Be. No measured shift was compared for Lu.", "limits": "There is no silicon channel, gate metal or fixed charge, and the layer was put at the interface by hand. The potentials have no explicit long-range electrostatics. PET-MAD's energies favour large dipoles more than r²SCAN's do, so it probably exaggerates differences between layers. The slab's free faces can set its gap. The melt's height is fixed by an assumed volume for each oxide, which the added thickness mostly repeats.", "note": "This is one small glass. Its step scatters from glass to glass by 0.6 to 1.2 V, depending on the layer, so only the mean of many is a prediction. A state's shares are as the DFT code divides it among the atoms, and another division would give other shares.", "zero_of_the_shifts": "The blank only adds HfO₂ to HfO₂, which should shift nothing, yet its vacuum step lies 0.26 ± 0.05 V from that of the stack with no layer, for an unknown cause. So the zero of these shifts is unsure by about that much, and those from the blank were mostly more negative than the measured ones. This layer's mean shift is negative from the blank and positive from the stack with no layer, so the calculation doesn't show which way it moves a threshold.", "threshold_shift_of_all_cells_V": {"mean": -0.246, "standard_error": 0.077, "cells": 128, "mean_from_the_stack_with_no_layer": 0.019}, "r2SCAN": {"vacuum_step_hafnia_less_silica_eV": -2.171, "slab_gap_eV": 3.705, "highest_filled_state_shares": {"O": 0.85, "Si": 0.02, "Hf": 0.01, "Lu": 0.12, "Be": 0.0}, "lowest_empty_state_shares": {"O": 0.4, "Si": 0.0, "Hf": 0.59, "Lu": 0.0, "Be": 0.0}, "threshold_shift_V": 0.578, "largest_force_left_eV_per_angstrom": 0.112, "dopants": {"Be": {"effective_coordination_number": 2.95, "oxygen_bond_angstrom": 1.547, "share_of_its_oxygens_on_Si": 0.33, "share_of_its_oxygens_on_Hf": 0.83}, "Lu": {"effective_coordination_number": 5.31, "oxygen_bond_angstrom": 2.193, "share_of_its_oxygens_on_Si": 0.5, "share_of_its_oxygens_on_Hf": 0.75}}, "Si_O_Si_bridges": 39, "oxygens_on_one_Si": 18, "O_O_bonds": 0}, "structure_from_the_learned_potentials": {"cell_angstrom": [10.5, 10.5, 29.0], "elements": "O O O Si O O Si O O Si Si Si O O Si Si O Si O Si O Si Si Si O O Si O Si O O O Si Si O O Si O O Si O O Si O O O O O O O O O O Si O Si Si O O Si O O O O O O O O Si O O O O O O O Hf Hf Hf Hf Hf Hf O Hf O Hf O O O O Hf O Hf O O O Hf O O Hf O O O O O O Hf Hf O O O O Hf Hf O O O O O O O O O O Hf O O O O O Hf Hf Hf Hf O Hf O Hf O O O O O Hf O O O O O Lu O Be O Be Lu O Lu Lu O Lu Lu O O", "tags": "1001000010000011101111011111001000101000010000101111001100011000011101012112222121111112122211222211221111112121212121112122212122112222121212211111111111111111111", "positions_angstrom": [[0.768, 7.486, 12.399], [1.394, 6.51, 7.686], [8.62, 4.161, 5.429], [10.123, 7.531, 11.288], [8.257, 10.079, 8.969], [5.277, 7.773, 5.901], [3.845, 8.242, 6.469], [9.301, 0.424, 6.867], [4.966, 8.352, 10.414], [4.896, 7.31, 9.18], [1.675, 0.043, 9.055], [8.517, 4.153, 8.557], [9.757, 8.275, 7.6], [2.667, 0.768, 8.018], [8.429, 10.066, 10.588], [6.207, 3.223, 11.781], [1.796, 9.982, 13.386], [6.628, 7.547, 6.755], [4.388, 5.932, 9.797], [3.49, 1.114, 11.075], [3.814, 2.269, 10.005], [4.396, 4.272, 16.333], [4.367, 3.67, 6.472], [5.536, 9.37, 11.519], [8.75, 1.019, 11.111], [9.001, 6.477, 11.876], [8.625, 4.961, 11.524], [3.468, 6.827, 12.84], [2.022, 5.938, 6.304], [6.277, 7.185, 8.322], [9.602, 9.025, 11.034], [3.202, 4.806, 6.337], [3.911, 0.792, 7.007], [8.727, 9.536, 7.518], [6.25, 2.761, 10.179], [3.847, 7.892, 8.073], [8.447, 9.97, 15.56], [3.892, 2.138, 6.049], [4.679, 3.568, 8.061], [0.535, 7.675, 8.407], [0.061, 2.708, 6.598], [4.786, 3.716, 12.422], [7.195, 4.681, 6.1], [7.486, 8.92, 6.687], [1.434, 8.998, 8.651], [0.747, 5.16, 5.587], [6.815, 1.997, 18.37], [3.81, 9.864, 6.226], [0.128, 7.012, 9.833], [7.193, 4.484, 12.071], [4.875, 0.316, 11.167], [1.426, 1.536, 15.157], [7.202, 4.192, 7.637], [10.064, 4.243, 6.249], [3.278, 8.616, 15.562], [0.744, 3.608, 12.617], [5.148, 2.332, 8.99], [7.341, 6.294, 6.038], [0.371, 0.977, 8.854], [2.03, 1.025, 13.701], [2.255, 0.198, 10.561], [2.702, 7.331, 5.714], [9.688, 4.899, 7.7], [8.979, 2.593, 8.674], [5.714, 4.137, 5.622], [9.657, 3.856, 12.181], [0.72, 1.968, 12.871], [8.47, 4.885, 9.946], [9.943, 1.676, 7.722], [0.926, 4.254, 14.134], [5.21, 1.019, 8.003], [7.113, 9.457, 11.301], [9.926, 0.735, 23.571], [10.137, 5.192, 15.993], [5.981, 7.332, 19.204], [1.177, 3.128, 21.555], [2.93, 4.545, 22.036], [1.177, 1.883, 23.143], [8.183, 7.127, 23.146], [9.962, 10.39, 17.932], [6.429, 4.546, 22.036], [7.814, 8.085, 19.553], [4.64, 10.002, 17.658], [8.065, 3.125, 19.459], [5.893, 1.297, 15.687], [1.373, 8.341, 19.44], [8.783, 6.651, 18.811], [8.188, 8.377, 21.563], [0.563, 1.537, 17.405], [1.179, 5.656, 21.756], [9.93, 9.792, 22.049], [1.18, 8.377, 21.563], [4.604, 8.89, 19.396], [9.623, 1.63, 19.419], [9.933, 8.424, 23.525], [2.928, 8.426, 23.519], [8.178, 1.88, 23.141], [2.927, 3.178, 23.511], [2.726, 1.92, 18.771], [4.795, 2.395, 14.244], [9.928, 3.176, 23.516], [4.678, 0.407, 21.752], [9.965, 4.271, 19.861], [4.576, 3.74, 17.873], [6.326, 9.846, 19.875], [3.045, 4.358, 19.869], [0.866, 2.684, 19.31], [6.582, 0.179, 17.676], [4.68, 5.66, 21.748], [1.491, 6.789, 15.106], [6.426, 3.177, 23.507], [3.336, 7.391, 18.76], [2.926, 9.794, 22.045], [0.34, 3.102, 15.88], [2.933, 5.983, 23.564], [3.618, 0.791, 14.778], [8.18, 0.404, 21.757], [9.758, 9.297, 16.215], [8.38, 0.811, 16.631], [5.748, 3.969, 15.438], [2.928, 0.737, 23.567], [2.849, 9.64, 19.999], [1.176, 0.405, 21.758], [4.676, 3.133, 21.552], [6.428, 9.794, 22.044], [6.549, 4.452, 19.93], [6.43, 5.983, 23.563], [8.557, 3.922, 17.679], [8.184, 3.128, 21.555], [8.181, 5.656, 21.752], [2.212, 8.022, 13.604], [2.596, 7.208, 16.748], [4.677, 1.883, 23.137], [4.681, 7.13, 23.142], [9.929, 5.982, 23.568], [9.93, 4.543, 22.04], [0.967, 6.877, 18.055], [1.18, 7.128, 23.147], [8.11, 9.519, 18.276], [6.431, 8.425, 23.516], [9.132, 2.757, 15.0], [4.679, 8.382, 21.56], [6.426, 0.737, 23.565], [10.028, 5.395, 17.987], [6.584, 2.124, 12.964], [3.183, 1.679, 12.611], [8.532, 10.375, 14.045], [4.03, 5.832, 16.615], [1.441, 9.527, 17.789], [2.582, 0.686, 16.936], [1.009, 3.939, 17.741], [3.532, 3.196, 18.937], [5.158, 9.087, 13.05], [0.576, 5.594, 14.883], [7.433, 2.824, 16.234], [3.368, 3.402, 15.447], [8.862, 1.627, 13.031], [3.546, 5.261, 11.534], [10.107, 9.284, 19.776], [4.792, 5.501, 19.23], [5.079, 9.668, 14.984], [6.969, 9.323, 15.958], [1.737, 4.246, 11.594]]}, "structure_after_r2SCAN": {"cell_angstrom": [10.5, 10.5, 29.0], "elements": "O O O Si O O Si O O Si Si Si O O Si Si O Si O Si O Si Si Si O O Si O Si O O O Si Si O O Si O O Si O O Si O O O O O O O O O O Si O Si Si O O Si O O O O O O O O Si O O O O O O O Hf Hf Hf Hf Hf Hf O Hf O Hf O O O O Hf O Hf O O O Hf O O Hf O O O O O O Hf Hf O O O O Hf Hf O O O O O O O O O O Hf O O O O O Hf Hf Hf Hf O Hf O Hf O O O O O Hf O O O O O Lu O Be O Be Lu O Lu Lu O Lu Lu O O", "tags": "1001000010000011101111011111001000101000010000101111001100011000011101012112222121111112122211222211221111112121212121112122212122112222121212211111111111111111111", "positions_angstrom": [[0.847, 7.466, 12.345], [1.394, 6.51, 7.686], [8.62, 4.161, 5.429], [10.148, 7.511, 11.296], [8.257, 10.079, 8.969], [5.277, 7.773, 5.901], [3.845, 8.242, 6.469], [9.301, 0.424, 6.867], [4.84, 8.376, 10.381], [4.896, 7.31, 9.18], [1.675, 0.043, 9.055], [8.517, 4.153, 8.557], [9.757, 8.275, 7.6], [2.667, 0.768, 8.018], [8.351, 9.991, 10.592], [6.222, 3.2, 11.782], [1.847, 9.888, 13.222], [6.628, 7.547, 6.755], [4.469, 5.883, 9.721], [3.492, 1.121, 11.056], [3.813, 2.292, 10.005], [4.34, 4.118, 16.389], [4.367, 3.67, 6.472], [5.445, 9.332, 11.503], [8.604, 0.965, 11.093], [9.049, 6.435, 11.908], [8.597, 4.954, 11.501], [3.497, 6.551, 12.596], [2.022, 5.938, 6.304], [6.277, 7.185, 8.322], [9.541, 8.982, 11.064], [3.202, 4.806, 6.337], [3.911, 0.792, 7.007], [8.727, 9.536, 7.518], [6.25, 2.746, 10.181], [3.847, 7.892, 8.073], [8.447, 9.957, 15.46], [3.892, 2.138, 6.049], [4.679, 3.568, 8.061], [0.535, 7.675, 8.407], [0.061, 2.708, 6.598], [4.767, 3.622, 12.386], [7.195, 4.681, 6.1], [7.486, 8.92, 6.687], [1.434, 8.998, 8.651], [0.747, 5.16, 5.587], [6.898, 2.146, 18.142], [3.81, 9.864, 6.226], [0.121, 7.008, 9.826], [7.162, 4.494, 12.068], [4.884, 0.339, 11.206], [1.365, 1.463, 14.961], [7.202, 4.192, 7.637], [10.064, 4.243, 6.249], [3.396, 8.442, 15.4], [0.71, 3.498, 12.364], [5.148, 2.332, 8.99], [7.341, 6.294, 6.038], [0.371, 0.977, 8.854], [1.94, 0.934, 13.528], [2.282, 0.185, 10.547], [2.702, 7.331, 5.714], [9.688, 4.899, 7.7], [8.979, 2.593, 8.674], [5.714, 4.137, 5.622], [9.606, 3.788, 12.075], [0.664, 1.861, 12.664], [8.413, 4.917, 9.926], [9.943, 1.676, 7.722], [1.044, 4.212, 13.832], [5.21, 1.019, 8.003], [7.029, 9.35, 11.3], [9.88, 0.894, 23.34], [10.183, 5.276, 15.648], [5.964, 7.459, 18.961], [1.131, 3.287, 21.324], [2.883, 4.704, 21.806], [1.13, 2.042, 22.912], [8.136, 7.286, 22.915], [9.97, 10.607, 17.769], [6.383, 4.705, 21.805], [7.782, 8.231, 19.325], [4.604, 10.125, 17.438], [8.056, 3.357, 19.221], [5.906, 1.312, 15.58], [1.33, 8.507, 19.181], [8.842, 6.899, 18.543], [8.142, 8.536, 21.333], [0.603, 1.76, 17.225], [1.132, 5.815, 21.525], [9.883, 9.95, 21.818], [1.134, 8.536, 21.332], [4.56, 8.992, 19.156], [9.618, 1.87, 19.193], [9.886, 8.582, 23.295], [2.882, 8.584, 23.288], [8.132, 2.039, 22.91], [2.88, 3.337, 23.28], [2.687, 2.038, 18.741], [4.752, 2.331, 14.188], [9.881, 3.335, 23.286], [4.631, 0.566, 21.522], [9.914, 4.498, 19.6], [4.64, 3.657, 17.913], [6.245, 9.988, 19.659], [2.966, 4.506, 19.685], [0.866, 2.926, 19.099], [6.564, 0.326, 17.515], [4.634, 5.819, 21.517], [1.657, 6.681, 14.845], [6.38, 3.336, 23.276], [3.302, 7.481, 18.559], [2.88, 9.952, 21.814], [0.469, 3.196, 15.655], [2.887, 6.142, 23.334], [3.629, 0.71, 14.691], [8.134, 0.562, 21.526], [9.758, 9.349, 16.158], [8.378, 0.888, 16.408], [5.608, 3.934, 15.371], [2.882, 0.896, 23.336], [2.83, 9.75, 19.783], [1.13, 0.564, 21.527], [4.629, 3.292, 21.322], [6.381, 9.953, 21.814], [6.521, 4.638, 19.723], [6.384, 6.142, 23.333], [8.415, 4.204, 17.416], [8.138, 3.287, 21.324], [8.134, 5.815, 21.522], [2.466, 7.932, 13.387], [2.584, 7.108, 16.558], [4.63, 2.042, 22.906], [4.635, 7.288, 22.912], [9.882, 6.14, 23.338], [9.883, 4.702, 21.81], [0.928, 7.039, 17.787], [1.134, 7.287, 22.916], [8.122, 9.766, 18.198], [6.385, 8.584, 23.286], [9.234, 2.815, 14.856], [4.633, 8.541, 21.33], [6.379, 0.896, 23.334], [9.967, 5.567, 17.637], [6.608, 2.128, 12.989], [3.129, 1.693, 12.572], [8.511, 10.279, 13.922], [3.979, 5.685, 16.649], [1.417, 9.765, 17.628], [2.63, 0.898, 16.798], [0.993, 4.162, 17.503], [3.588, 3.224, 19.013], [4.895, 8.981, 12.984], [0.64, 5.601, 14.516], [7.48, 2.911, 16.006], [3.258, 3.16, 15.654], [8.865, 1.572, 12.985], [3.492, 5.008, 11.276], [10.116, 9.505, 19.593], [4.733, 5.63, 19.001], [5.084, 9.636, 14.945], [6.982, 9.327, 15.912], [1.629, 4.043, 11.226]]}, "run_times": ["melt and quench of 2 cells with the learned potential PET-MAD, 64 runs (163 atoms): 2,660 to 5,688 s each on 4 vCPUs (AMD EPYC, Intel Xeon).", "r²SCAN relaxation, 128 runs (163 atoms): 134 to 571 s each on 16 vCPUs (AMD EPYC, Intel Xeon).", "HSE06 single point, 4 runs (163 atoms): 427 to 854 s each on 16 vCPUs (AMD EPYC, Intel Xeon)."]}